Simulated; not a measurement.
{"formula": "C3H11ClNOP", "space_group": "P-1", "property": "relaxed structure and formation energy", "method": {"name": "r²SCAN+rVV10", "program": "dft", "known_error": "On molecular and organic crystals with hydrogen in our tests, none with a Hubbard U, it put 14 formation energies 0.1 eV per atom below their measured enthalpies, and made volumes 5% too small, on average. Its competing phases and elements may have used any of our builds. Put on one zero, their energies agreed within 0.13 meV per atom in nine of ten, but about one magnetic run in fifty ended in another state."}, "notes": ["The hull is built from a list of measured and predicted phases of these elements, in the same method. Most of those were relaxed by a learned potential and then loosely by DFT, which in a few left the potential's cell as it was.", "The formation energy leaves out zero-point energy, which matters with so much hydrogen, and in our tests those of compounds rich in N–H bonds lay 0.06 to 0.19 eV per atom below their measured enthalpies.", "The cohesive energy is relative to free atoms, and not to free molecules.", "An organic compound can lie far above the hull and still keep, since its bonds change only over high barriers.", "The groups are judged by their atoms' distances, and leave out bonds to metals.", "A label such as C1 counts that element's sites, in the structure's order.", "The formation energy is relative to graphite, H₂ molecules, black P (measured enthalpies usually start from red P or else from white P, which lies higher), O₂ molecules, N₂ molecules and Cl₂ molecules.", "Our list of phases has no other structure of this formula, so none was compared.", "In a crystal of molecules, the gap in r²SCAN+rVV10 was typically 35 to 45% narrower than by G₀W₀ in our tests."], "values": {"formation_energy_eV_per_atom": -0.484, "energy_above_hull_meV_per_atom": 55, "cohesive_energy_eV_per_atom": 3.89, "band_gap_eV": 5.62, "gap_is_direct": false, "least_direct_gap_eV": 5.66, "density_g_per_cm3": 1.37, "volume_Å3_per_atom": 9.65, "magnetic_order": "none", "covalent_groups_of_non_metals_per_formula_unit": {"C3H11NOP": 1}, "dimensions_of_bonding": 0, "is_polar": false, "nearest_neighbours_Å": {"H–N": 1.04, "C–H": 1.09, "P–O": 1.5, "H–Cl": 2.08}, "neighbours": {"C1 and C2": "3 H at 1.09 Å and 1 P at 1.79 Å", "C3": "2 H at 1.09 Å (108° apart), 1 N at 1.48 Å and 1 P at 1.82 Å (N–C–P 113°)", "H1 and H9": "1 N at 1.04 Å, facing 1 Cl at 2.08 to 2.12 Å (N–H···Cl 163 to 165°)", "H2, H3, H5, H6, H7, H8, H10 and H11": "1 C at 1.09 Å", "H4": "1 N at 1.05 Å, facing 1 O at 1.62 Å (N–H···O 172°)", "P": "1 O at 1.50 Å and 3 C (2 at 1.79 and 1 at 1.82 Å)", "O": "1 P at 1.50 Å", "N": "3 H (2 at 1.04 and 1 at 1.05 Å) and 1 C at 1.48 Å", "Cl": "2 H at 2.08 and 2.12 Å (122° apart)"}, "lowest_mixture_of_other_formulas": [{"formula": "C4H12PCl", "space_group": "P6_3mc", "share_of_atoms": 0.333, "formation_energy_eV_per_atom": -0.318, "structure_is_by_analogy": true}, {"formula": "NH4Cl", "space_group": "P-43m", "share_of_atoms": 0.222, "formation_energy_eV_per_atom": -0.706, "structure_is_from": "the Materials Project"}, {"formula": "CH4", "space_group": "I-43m", "share_of_atoms": 0.208, "formation_energy_eV_per_atom": -0.258, "structure_is_from": "the Materials Project"}, {"formula": "(NH4)4P4O12", "space_group": "Cmce", "share_of_atoms": 0.167, "formation_energy_eV_per_atom": -1.334, "structure_is_from": "the Materials Project"}, {"formula": "C", "share_of_atoms": 0.051}, {"formula": "P", "share_of_atoms": 0.018}], "energy_above_that_mixture_meV_per_atom": 55}, "measured": ["Measured at 106 K: a = 5.296 Å, b = 7.703 Å, c = 8.803 Å, α = 84.06°, β = 87.69° and γ = 89.02° (Reiss and Jörgens, Acta Crystallographica E, 2012; COD 2236195). The relaxed volume is 2.7% smaller. In the measured cell, the relaxed fractional coordinates put every atom but H within 0.11 Å of its measured place, and every H within 0.25 Å. A measured place of H is often rough, above all where it was found with X-rays, which hardly see H and put it too near the atom that it is bonded to.", "Measured: volume 9.91 Å³/atom (106 K, diffraction)."], "structure": {"cell": {"a": 5.322, "b": 7.568, "c": 8.68, "alpha": 84, "beta": 87.79, "gamma": 88.38}, "sites": [["C", "2i", 0.1569, 0.2961, 0.1062], ["C", "2i", 0.1676, 0.5372, 0.6733], ["C", "2i", 0.2629, 0.8875, 0.7387], ["H", "2i", 0.0205, 0.1081, 0.7773], ["H", "2i", 0.0237, 0.3363, 0.0156], ["H", "2i", 0.0271, 0.435, 0.6721], ["H", "2i", 0.1616, 0.1204, 0.6004], ["H", "2i", 0.2529, 0.1727, 0.0801], ["H", "2i", 0.2683, 0.5556, 0.561], ["H", "2i", 0.295, 0.3994, 0.1103], ["H", "2i", 0.3018, 0.4951, 0.763], ["H", "2i", 0.333, 0.1492, 0.7565], ["H", "2i", 0.3281, 0.8547, 0.8566], ["H", "2i", 0.4199, 0.8659, 0.6573], ["P", "2i", 0.0071, 0.7403, 0.7101], ["O", "2i", 0.1632, 0.1856, 0.4161], ["N", "2i", 0.187, 0.0778, 0.718], ["Cl", "2i", 0.3298, 0.7738, 0.1592]], "relaxed_in": "r²SCAN+rVV10", "before_relaxation": {"source": "a measured one from the Crystallography Open Database", "space_group": "P-1", "cell": {"a": 5.296, "b": 7.703, "c": 8.803, "alpha": 84.06, "beta": 87.69, "gamma": 89.02}, "sites": [["C", "2i", 0.1544, 0.2952, 0.1088], ["C", "2i", 0.1765, 0.55, 0.673], ["C", "2i", 0.2625, 0.8954, 0.7398], ["H", "2i", 0.035, 0.105, 0.7658], ["H", "2i", 0.0361, 0.33, 0.0312], ["H", "2i", 0.0575, 0.4584, 0.6678], ["H", "2i", 0.162, 0.112, 0.6135], ["H", "2i", 0.2423, 0.191, 0.0845], ["H", "2i", 0.2707, 0.5694, 0.5775], ["H", "2i", 0.2737, 0.3868, 0.1135], ["H", "2i", 0.2902, 0.517, 0.7535], ["H", "2i", 0.308, 0.142, 0.7434], ["H", "2i", 0.315, 0.872, 0.8437], ["H", "2i", 0.401, 0.8776, 0.6725], ["P", "2i", 0.0107, 0.7458, 0.7109], ["O", "2i", 0.1588, 0.1835, 0.4135], ["N", "2i", 0.1841, 0.0817, 0.7142], ["Cl", "2i", 0.3305, 0.7704, 0.1614]]}}, "notes_on_the_results": {"notes": ["DFT reaches this structure both by itself and after a learned potential has taken the relaxation's first steps. No distortion of lower symmetry was looked for, except any that an order of spins or orbitals brings, so the crystal may be unstable against one.", "The strongest bonds, judged by their lengths, form separate C₃H₁₁PON groups and single Cl atoms, and the shortest contact between those is H–O at 1.62 Å. That joins two of one kind of part, and not parts of different kinds. Between atoms other than H it is O–N at 2.67 Å.", "The relaxed crystal is itself among the listed phases, and the Materials Project or the COD lists a sample in its space group.", "No moments survive from a start with parallel spins.", "The band gap is indirect, from a point near k = (0.23, 0.05, −0.48) to Γ. The least direct gap lies at Γ. Here k is in the reciprocal axes of the conventional cell."]}, "run_times": {"relaxation_and_ground_state": ["The learned potential PET-MAD, first guess at the structure, which DFT may not use (36 atoms): 27 s on 4 vCPUs (AMD EPYC).", "r²SCAN+rVV10 single point, 2 runs (36 atoms, 30 k-points, spin-polarised): 8 to 9 s each on 16 vCPUs (AMD EPYC).", "r²SCAN+rVV10 relaxation, 4 runs (36 atoms): from 11 s (18 k-points, 8 steps) to 20 s (30 k-points, 12 steps) on 16 vCPUs (AMD EPYC), summing to 56 s.", "r²SCAN+rVV10 single point with band energies, 2 runs (36 atoms, 36 k-points): 9 s (bands at 59 k-points) and 10 s (bands at 113 k-points) on 16 vCPUs (AMD EPYC).", "Together these used 26 vCPU-minutes."]}}